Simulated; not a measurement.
{"formula": "Ba2BiNbO6", "space_group": "C2/m", "property": "relaxed structure and formation energy", "method": {"name": "r²SCAN", "program": "dft", "known_error": "On oxides and halides in our tests, it missed measured formation enthalpies by 0.07 eV per atom and volumes by 1% on average. Its competing phases and elements may have used any of our builds. Put on one zero, their energies agreed within 0.13 meV per atom in nine of ten, but about one magnetic run in fifty ended in another state."}, "notes": ["The values with spin–orbit coupling rest on a further run, with no atom moved. All the others leave it out. In our tests on four compounds of Pb, formation energies lay 0.12 eV per atom below measured enthalpies on average without the coupling, and 0.03 below with it.", "The hull is built from a list of measured and predicted phases of these elements, in the same method. Most of those were relaxed by a learned potential and then loosely by DFT, which in a few left the potential's cell as it was.", "In our tests the cohesive energies of 22 transition metals missed by 0.4 eV per atom on average, and a compound carries its elements' errors in proportion.", "Without spin–orbit coupling, which lowers free atoms of Tl, Pb, Bi and Po, the cohesive energy is too high.", "A label such as O1 counts that element's sites, in the structure's order.", "The formation energy is relative to bcc Ba, rhombohedral Bi, bcc Nb and O₂ molecules.", "With spin–orbit coupling a gap in r²SCAN is usually too narrow, so it needn't be nearer the real one than the gap without."], "structure": {"cell": {"a": 10.46, "b": 6.045, "c": 6.111, "beta": 125.28}, "sites": [["Ba", "4i", 0.2489, 0, 0.744], ["Bi", "2a", 0, 0, 0], ["Nb", "2d", 0, 0.5, 0.5], ["O", "4i", 0.271, 0, 0.2064], ["O", "8j", 0.0351, 0.2675, 0.3075]], "relaxed_in": "r²SCAN", "before_relaxation": {"source": "a calculated one from the Open Quantum Materials Database", "space_group": "P-1", "cell": {"a": 6.019, "b": 6.047, "c": 6.076, "alpha": 60.33, "beta": 60.37, "gamma": 89.85}, "sites": [["Ba", "2i", 0.2525, 0.7508, 0.4997], ["Bi", "1a", 0, 0, 0], ["Nb", "1e", 0.5, 0.5, 0], ["O", "2i", 0.2085, 0.6704, 0.0204], ["O", "2i", 0.2851, 0.2637, 0.4639], ["O", "2i", 0.3153, 0.2166, 0.007]]}}, "values": {"formation_energy_eV_per_atom": -2.695, "energy_above_hull_meV_per_atom": 22, "cohesive_energy_eV_per_atom": 5.68, "band_gap_eV": 2.38, "gap_is_direct": false, "least_direct_gap_eV": 2.43, "density_g_per_cm3": 7.08, "volume_Å3_per_atom": 15.77, "magnetic_order": "none", "formation_energy_with_spin_orbit_eV_per_atom": -2.644, "band_gap_with_spin_orbit_eV": 2.01, "least_direct_gap_with_spin_orbit_eV": 2.06, "dimensions_of_bonding": 3, "is_polar": false, "nearest_neighbours_Å": {"Nb–O": 2.0, "Bi–O": 2.34, "Ba–O": 2.7}, "neighbours": {"Ba": "11 O at 2.70 to 3.30 Å [1 more O at 3.42 Å]", "Bi": "6 O at 2.34 Å [BiO₆ octahedron]", "Nb": "6 O at 2.00 Å [NbO₆ octahedron]", "O1": "1 Nb at 2.00 Å, 1 Bi at 2.34 Å (Nb–O–Bi 159°) and 3 Ba (1 at 2.70 and 2 at 3.06 Å)", "O2": "1 Nb at 2.00 Å, 1 Bi at 2.34 Å (Nb–O–Bi 164°) and 4 Ba (2 at 2.80 to 2.83 and 2 at 3.23 to 3.30 Å)"}, "shortest_distances_of_other_pairs_Å": {"Ba–Nb": 3.69, "Ba–Bi": 3.71}, "lowest_mixture_of_other_formulas": [{"formula": "Ba5Nb4O15", "space_group": "P-3m1", "share_of_atoms": 0.6, "formation_energy_eV_per_atom": -3.21, "structure_is_from": "the Materials Project"}, {"formula": "Ba2Bi2O5", "space_group": "P2_1/c", "share_of_atoms": 0.225, "formation_energy_eV_per_atom": -2.091, "structure_is_from": "the Materials Project"}, {"formula": "BaBi2O4", "space_group": "C2/m", "share_of_atoms": 0.175, "formation_energy_eV_per_atom": -1.831, "structure_is_by_analogy": true}], "energy_above_that_mixture_meV_per_atom": 22}, "measured": ["Measured on Ba2BiNbO6 (double perovskite, R-3): band gap 2.8 eV (film, 300 K, UV-vis-NIR absorption).", "Measured on Ba2BiNbO6 (double perovskite, R-3): smallest direct gap 3.24 eV (film, UV-vis transmission and reflection)."], "notes_on_the_results": {"notes": ["DFT reaches this structure both by itself and after a learned potential has taken the relaxation's first steps. No distortion of lower symmetry was looked for, except any that an order of spins or orbitals brings, so the crystal may be unstable against one.", "The crystal's relaxation began in space group P-1 with 10 atoms in the primitive cell, and ended within 0.03 Å of the higher symmetry of space group C2/m.", "Through its 11 O, Ba shares faces with 4 Ba, 3 Bi and 3 Nb, edges with 2 Ba, 1 Bi and 1 Nb, and corners with 10 Ba. Through its 6 O, Bi shares faces with 6 Ba, edges with 2 Ba, and corners with 6 Nb. Through its 6 O, Nb shares faces with 6 Ba, edges with 2 Ba, and corners with 6 Bi.", "Another structure of this formula, one from the Materials Project in space group R-3, is level with the crystal, and has nearly the same volume.", "No moments survive from a start with parallel spins.", "The band gap is indirect, from the zone-boundary point k = (0.5, 0.5, 0) to the zone-boundary point k = (1, 0, −0.5). The least direct gap lies at the zone-boundary point k = (1, 0, −0.5). Here k is in the reciprocal axes of the conventional cell.", "Without spin–orbit coupling, a wide gap in r²SCAN of an oxide of Bi is typically within about 10% of the measured edge of absorption."]}, "run_times": {"relaxation_and_ground_state": ["The learned potential PET-MAD, first guess at the structure, which DFT may not use (10 atoms): 18 s on 4 vCPUs (AMD EPYC).", "r²SCAN single point, 3 runs (10 atoms): from 11 s (48 k-points) to 17 s (4×4×4 k-mesh, spin-polarised) on 4 vCPUs (AMD EPYC), summing to 44 s.", "r²SCAN relaxation, 3 runs (10 atoms): from 9 s (4×4×4 k-mesh, 7 steps) to 12 s (6×6×6 k-mesh, 2 steps) on 16 vCPUs (AMD EPYC), summing to 30 s.", "r²SCAN single point with band energies (10 atoms, 4×4×4 k-mesh, bands at 228 k-points): 7 s on 16 vCPUs (AMD EPYC).", "r²SCAN single point with band energies (10 atoms, 4×4×4 k-mesh, bands at 74 k-points): 20 s on 4 vCPUs (AMD EPYC).", "r²SCAN+SOC single point with band energies, 2 runs (10 atoms, 48 k-points): 9 s (bands at 10 k-points) and 9 s (with a search for the band edges over many further k-points) on 16 vCPUs (AMD EPYC).", "Together these used 20 vCPU-minutes."]}}